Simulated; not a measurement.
{"formula": "Zr2Zn2In", "space_group": "P4/mbm", "property": "orbital make-up of the electronic states", "method": {"name": "r²SCAN, with Löwdin's projections of the states", "program": "our DFT code", "known_error": "In our tests on 61 crystals, our DFT code and VASP agreed within 0.05 eV on a centre and 1 point on a share nine times in ten, but another choice of orbitals often changes a share by 10 to 60% of itself, and typically moves a centre by 0.1 eV, or by 0.3 for an early metal's d and 0.7 for a metal's p."}, "notes": ["Our DFT code projects the states on free atoms' orbitals, made orthogonal by Löwdin's method, and our own script averages over energy, so counts and shares are approximate.", "A shell's centre is the mean energy of the middle 80% of its filled states, over all its element's atoms, and its marks are the means around their 10% and 90% points. Its count includes its share of the bonds, so a formally empty shell has one too.", "In our tests against measurement (in arXiv:1505.05245 and arXiv:2007.11150), r²SCAN put the d states of Zn and Cd 1.6 to 3.2 eV too high.", "Energies are from the Fermi level, and states are counted down to −17 eV. A shell may have gaps between its marks, so its centre is a mean and needn't be a level. Weight in a distant band can pull a mark far out, and the centre too.", "Densities of states are of both spins, and are converged to about 5%, except beside narrow peaks and in dips. Those at the Fermi level are averaged over about 0.1 eV, so beside a steep edge they take in its tail.", "The rest of the states lies in shells that aren't named, such as most elements' outer s, or in no orbital, as between the atoms. Most metals' empty p shells aren't projected on, so their neighbours' counts and shares take in part of that weight.", "These states are calculated without spin–orbit coupling, which would split In 5p."], "caution": "The crystal's structure or ground state is in some doubt; see the notes after the results.", "structure": {"cell": {"a": 7.374, "c": 3.488}, "sites": [["Zr", "4g", 0.1774, 0.6774, 0], ["Zn", "4h", 0.3814, 0.8814, 0.5], ["In", "2b", 0, 0, 0.5]], "relaxed_in": "r²SCAN", "starting_structure": "a calculated one from the Alexandria database"}, "values": {"filled_shells": {"Zr 4d": {"electrons_per_atom": 3.5, "centre_eV": -1.85, "lower_mark_eV": -5.5, "upper_mark_eV": -0.4}, "Zn 3d": {"electrons_per_atom": 9.9, "centre_eV": -7.52, "lower_mark_eV": -7.9, "upper_mark_eV": -7.2}, "In 5s": {"electrons_per_atom": 1.2, "centre_eV": -6.33, "lower_mark_eV": -8.3, "upper_mark_eV": -3.3}, "In 5p": {"electrons_per_atom": 2.7, "centre_eV": -2.93, "lower_mark_eV": -6.3, "upper_mark_eV": -1.1}}, "states_at_the_fermi_level_per_eV_per_atom": 0.42, "mean_states_per_eV_per_atom_in_ranges_from_the_fermi_level": {"−1.5 to 0 eV": 0.68, "−0.3 to 0 eV": 0.52, "0 to 0.3 eV": 0.31, "0 to 1.5 eV": 0.75}, "shares_at_the_fermi_level_percent": {"Zr 4d": 75, "In 5p": 4, "Zn 3d": 1, "In 5s": 1, "the rest": 19}, "states_at_the_fermi_level_per_eV_per_atom_of_its_element": {"Zr 4d": 0.8, "Zn 3d": 0.015, "In 5s": 0.012, "In 5p": 0.086}}, "ground_state": {"method": "r²SCAN", "program": "our DFT code", "energy_above_hull_meV_per_atom": 47, "magnetic_order": "none"}, "notes_on_the_results": {"notes": ["Within 1.5 eV of the Fermi level the density of states, per eV and atom and averaged over about 0.1 eV, is highest (1.24) at +1.30 eV. It stays above half of that from +0.63 to +1.48 eV. Within 1.5 eV of the Fermi level it is lowest (0.22) at +0.35 eV.", "The remaining notes are on the crystal's structure and ground state.", "Started from a learned potential's guess instead, DFT relaxes the crystal into another form, with space group P4/mbm and 19.07 Å³ per atom, which is 22 meV per atom lower.", "The crystal lies 47 meV per atom above another structure of this formula, one from OQMD in space group Cmmm."]}, "run_times": {"this_property": ["Our DFT code, r²SCAN single point with density of states (10 atoms, 250 k-points, 1,539-point k-mesh for the density of states): 9 s on 16 vCPUs (AMD EPYC)."]}}